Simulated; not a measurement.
{"formula": "Nb4GaB2P", "space_group": "P-6m2", "property": "optical response and colour of a metal", "method": {"name": "r²SCAN", "program": "dft", "known_error": "In our tests on 21 metals, its reflectance near 633 nm missed the measured one by 4 percentage points in the median, but by 19 to 28 in copper, TiN and AuAl₂, and in an earlier test by 38 in VN."}, "notes": ["The spectrum is that of independent particles, without local fields or spin–orbit coupling. The free electrons' damping isn't calculated, but taken as 0.1 eV. The transitions between bands are smeared by 0.1 eV, and their lifetimes, which would smooth peaks and dips, are left out.", "A reflectance is a flat surface's at normal incidence, and the colour is that of its mirror reflection in daylight. They and ε are means over polarisations. The film is free-standing and has that mean ε, and the sunlight is AM1.5G. The sphere is far smaller than the wavelength, and a value for a range is a mean over photon energy.", "The lowest plasmon is taken as the first energy at which ε₁ rises through zero with an ε₂ under 2, or under 5 if that zero is sharp. The strongest peak of energy loss can lie far higher. Over 8 eV ε₁ often grazes zero, so the plasmon can be many eV wide, and another zero could have counted. Its energy hasn't been tested against measurement."], "values": {"unscreened_plasma_energy_of_free_electrons_eV": 2.17, "least_unscreened_plasma_energy_over_polarisations_eV": 2.05, "polarisation_of_plasmon_and_onset": "along c", "lowest_plasmon_eV": 20.4, "interband_onset_eV": null, "reflectance_percent": {"450 nm": 49, "550 nm": 48, "633 nm": 49, "650 nm": 50}, "permittivity_at_633_nm": {"ε1": 8.1, "ε2": 21}, "interband_ε2": {"0.5 eV": 51, "0.75 eV": 41, "1 eV": 30, "1.25 eV": 28, "1.5 eV": 24, "2 eV": 20, "3 eV": 16, "5 eV": 13}, "colour_CIELAB": {"L*": 75, "a*": 1, "b*": 0, "C*": 1}, "sunlight_absorbed_by_an_opaque_piece_percent": 48, "daylight_through_a_10_nm_film_percent": 23, "width_of_hyperbolic_range_eV": 0.0, "absorption_of_a_small_sphere_in_water_um2_per_um3": {"400 to 700 nm": 11, "700 to 1350 nm": 4.6}, "mean_interband_ε2_from_800_to_2500_nm": 33}, "structure": {"cell": {"a": 3.289, "c": 12.527}, "sites": [["Nb", "2g", 0, 0, 0.3647], ["Nb", "2h", "1/3", "2/3", 0.1662], ["Ga", "1a", 0, 0, 0], ["B", "2i", "2/3", "1/3", 0.2619], ["P", "1d", "1/3", "2/3", 0.5]], "relaxed_in": "r²SCAN", "starting_structure": "a calculated one from the Open Quantum Materials Database"}, "ground_state": {"method": "r²SCAN", "program": "dft", "energy_above_hull_meV_per_atom": 73, "magnetic_order": "none"}, "notes_on_the_results": {"notes": ["The free electrons' plasma energy is 2.17 eV (2.0 across c and 2.4 along c). The plasmon is given for light polarised along c, where the crystal conducts best. That polarisation's ε₁ first rises through zero at 0.38 eV, but with an ε₂ of 82 that is too damped to count as a plasmon. The lowest zero that is sharp, or has little loss, is the plasmon at 20.40 eV.", "For light polarised along c, the ε₂ of the transitions between bands is already over 1 at 0.3 eV, the lowest energy that is looked at, so no onset is given. A clear window, in which it stays under 1 just above the plasmon, is looked for only where the plasmon lies under 5 eV.", "At 633 nm, depending on the polarisation, it reflects 47% across c and 54% along c, a contrast of 7 points.", "The absorption of a small sphere of it in water has no strong, clear peak between 0.5 and 5 eV, but rises to 38 μm² per μm³ by 5 eV. The sphere's plasmon needs ε₁ near −3.5 and a small ε₂.", "From 5.08 eV to 5.73 eV, ε₁ is negative for one polarisation and positive for another, and that is the widest of several such stretches. But to count as hyperbolic it has to be larger in size than ε₂ in both, and no such range is 0.05 eV wide. Within that stretch it comes nearest at 5.40 eV, where ε is −3.1 + 14i across c and 1.0 + 12i along c."]}, "run_times": {"this_property": ["r²SCAN single point with independent-particle optics (8 atoms, 676 k-points, 97 bands, k·p interpolation between the k-points): 56 s on 4 vCPUs (AMD EPYC)."]}}